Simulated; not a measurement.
{"formula": "NaCaB5O6(OH)6·5H2O", "space_group": "P-1", "property": "relaxed structure and ground state", "method": {"name": "PBE0", "program": "dft", "in_general": "The crystal is relaxed with density functional theory in a plane-wave PAW code, using PBE0, a hybrid functional with a quarter of exact exchange, with spin. DFT starts from a learned potential's guess (PET-MAD or PET-OMat) where that lies near the starting structure, and from the starting structure too where the guess goes far. A few collinear magnetic orders are tried wherever a moment survives, and the relaxation keeps the starting symmetry unless such an order lowers it. All this is at 0 K, for perfectly ordered crystals, without zero-point energy, spin–orbit coupling, a Hubbard U or long-range dispersion forces. Here r²SCAN relaxes each crystal first and searches its magnetic orders. PBE0 then relaxes it again on a coarser k-mesh, and its energy is corrected to the usual mesh by the change that r²SCAN shows between the two. In HSE06, where we tested it, that leaves an error of about 2 meV per atom in an insulator, and up to 20 in a metal. Where both functionals give a crystal no moments and a gap of over 0.15 eV, and r²SCAN shows that the coarser mesh displaces its structure, that is corrected in the same way."}, "values": {"volume_Å3_per_atom": 8.57, "density_g_per_cm3": 1.96, "formation_energy_eV_per_atom": -1.703, "band_gap_eV": 7.72, "least_direct_gap_eV": 7.74, "magnetic_order": "none"}, "structure": {"cell": {"a": 6.663, "b": 8.83, "c": 12.866, "alpha": 105.01, "beta": 90.3, "gamma": 109.5}, "sites": [["Na", "2i", 0.2441, 0.4717, 0.0011], ["Ca", "2i", 0.305, 0.1407, 0.5247], ["H", "2i", 0.0298, 0.7876, 0.5511], ["H", "2i", 0.0909, 0.5766, 0.8395], ["H", "2i", 0.0762, 0.0797, 0.7076], ["H", "2i", 0.1014, 0.0979, 0.9196], ["H", "2i", 0.1261, 0.1472, 0.1116], ["H", "2i", 0.1155, 0.3911, 0.3219], ["H", "2i", 0.1394, 0.8205, 0.817], ["H", "2i", 0.1893, 0.4277, 0.6302], ["H", "2i", 0.3032, 0.0714, 0.7272], ["H", "2i", 0.3374, 0.189, 0.9717], ["H", "2i", 0.283, 0.5832, 0.4746], ["H", "2i", 0.3227, 0.8003, 0.0904], ["H", "2i", 0.3287, 0.7926, 0.9655], ["H", "2i", 0.4326, 0.5308, 0.6415], ["H", "2i", 0.3999, 0.3625, 0.8032], ["H", "2i", 0.4949, 0.4454, 0.1789], ["B", "2i", 0.1001, 0.6544, 0.2289], ["B", "2i", 0.2151, 0.7673, 0.4254], ["B", "2i", 0.2123, 0.1883, 0.2741], ["B", "2i", 0.329, 0.9511, 0.2988], ["B", "2i", 0.4305, 0.8239, 0.7707], ["O", "2i", 0.002, 0.478, 0.8603], ["O", "2i", 0.0607, 0.1157, 0.174], ["O", "2i", 0.0722, 0.841, 0.4934], ["O", "2i", 0.0866, 0.6318, 0.3299], ["O", "2i", 0.1541, 0.3146, 0.3521], ["O", "2i", 0.1905, 0.1873, 0.9801], ["O", "2i", 0.2094, 0.802, 0.2097], ["O", "2i", 0.2076, 0.0631, 0.329], ["O", "2i", 0.2287, 0.1419, 0.7092], ["O", "2i", 0.2455, 0.7629, 0.8179], ["O", "2i", 0.3238, 0.4276, 0.6014], ["O", "2i", 0.3321, 0.7027, 0.4885], ["O", "2i", 0.3745, 0.9016, 0.3931], ["O", "2i", 0.3888, 0.7669, 0.0244], ["O", "2i", 0.4314, 0.2622, 0.2407], ["O", "2i", 0.4686, 0.9666, 0.7415], ["O", "2i", 0.4812, 0.4662, 0.8566]], "relaxed_in": "PBE0", "starting_structure": "a measured one from the Crystallography Open Database", "before_relaxation": {"space_group": "P-1", "cell": {"a": 6.678, "b": 8.816, "c": 12.87, "alpha": 104.98, "beta": 90.36, "gamma": 109.05}, "sites": [["Na", "2i", 0.2438, 0.4774, 0.0015], ["Ca", "2i", 0.3042, 0.1422, 0.5256], ["H", "2i", 0.025, 0.807, 0.545], ["H", "2i", 0.078, 0.555, 0.842], ["H", "2i", 0.088, 0.092, 0.718], ["H", "2i", 0.113, 0.12, 0.931], ["H", "2i", 0.122, 0.134, 0.127], ["H", "2i", 0.128, 0.379, 0.331], ["H", "2i", 0.147, 0.811, 0.813], ["H", "2i", 0.229, 0.439, 0.627], ["H", "2i", 0.285, 0.086, 0.73], ["H", "2i", 0.294, 0.192, 0.973], ["H", "2i", 0.302, 0.603, 0.478], ["H", "2i", 0.336, 0.798, 0.078], ["H", "2i", 0.338, 0.809, 0.979], ["H", "2i", 0.418, 0.513, 0.634], ["H", "2i", 0.421, 0.392, 0.816], ["H", "2i", 0.487, 0.445, 0.165], ["B", "2i", 0.1005, 0.6536, 0.23], ["B", "2i", 0.2166, 0.7656, 0.4263], ["B", "2i", 0.2179, 0.1891, 0.276], ["B", "2i", 0.3315, 0.9494, 0.2998], ["B", "2i", 0.4276, 0.8263, 0.7697], ["O", "2i", 0.0025, 0.4776, 0.8597], ["O", "2i", 0.0631, 0.1132, 0.1772], ["O", "2i", 0.0735, 0.842, 0.4932], ["O", "2i", 0.0888, 0.6299, 0.3308], ["O", "2i", 0.1639, 0.3183, 0.3531], ["O", "2i", 0.185, 0.1925, 0.9794], ["O", "2i", 0.2071, 0.8015, 0.211], ["O", "2i", 0.216, 0.065, 0.3323], ["O", "2i", 0.224, 0.1462, 0.7106], ["O", "2i", 0.2405, 0.7617, 0.813], ["O", "2i", 0.3302, 0.4293, 0.6021], ["O", "2i", 0.3317, 0.7008, 0.4915], ["O", "2i", 0.3792, 0.8976, 0.3934], ["O", "2i", 0.3893, 0.7748, 0.0235], ["O", "2i", 0.4333, 0.2591, 0.2398], ["O", "2i", 0.4664, 0.9711, 0.7424], ["O", "2i", 0.487, 0.4707, 0.8586]]}}, "measured": ["Measured at an unlisted temperature: a = 6.678 Å, b = 8.816 Å, c = 12.870 Å, α = 104.98°, β = 90.36° and γ = 109.05° (Ghose et al., American Mineralogist 63, 160, 1978; COD 9000600). The relaxed volume is 0.4% smaller. In the measured cell, the relaxed fractional coordinates put every atom but H within 0.08 Å of its measured place, and every H within 0.30 Å. A measured place of H is often rough, above all where it was found with X-rays, which hardly see H and put it too near the atom that it is bonded to."], "notes_on_the_results": {"notes": ["Relaxed NaCaB₅O₆(OH)₆·5H₂O: space group P-1, 80 atoms in the primitive cell, 8.57 Å³ per atom, 1.96 g/cm³", "Neighbours: Na has 6 O at 2.36 to 2.48 Å [NaO₆ octahedron, angles 83 to 106°]. Ca has 8 O at 2.38 to 2.58 Å. H1, H3, H4, H5, H8, H13, H14, H15 and H16 have 1 O at 0.97 to 0.98 Å, and face 1 O at 1.84 to 1.98 Å (O–H···O 155 to 176°). H2, H7, H9, H10 and H12 have 1 O at 0.98 to 1.00 Å, and face 1 O at 1.61 to 1.73 Å (O–H···O 163 to 173°). H6 has 1 O at 0.96 Å, and faces 1 O at 2.17 Å (O–H···O 153°). H11 has 1 O at 0.96 Å, and faces 1 O at 2.35 Å (O–H···O 150°). B1 and B5 have 3 O at 1.35 to 1.38 Å. B2, B3 and B4 have 4 O at 1.45 to 1.50 Å. O1 has 1 H at 0.98 Å, 1 B at 1.38 Å and 2 Na at 2.44 and 2.48 Å. O2, O5 and O10 have 1 H at 0.96 to 1.00 Å and 1 B at 1.38 to 1.49 Å. O3 has 1 H at 0.97 Å, 1 B at 1.49 Å and 2 Ca at 2.51 and 2.58 Å. O4, O7, O15 and O16 have 2 B at 1.35 to 1.50 Å (120 to 122° apart). O6 and O14 have 2 H at 0.97 to 0.98 Å (106 to 110° apart) and 1 Na at 2.36 to 2.39 Å. O8 has 2 B at 1.45 and 1.46 Å (123° apart) and 1 Ca at 2.45 Å. O9 and O11 have 2 H at 0.97 to 0.98 Å (106 to 107° apart) and 1 Ca at 2.43 Å. O12 has 1 H at 0.96 Å, 1 B at 1.46 Å and 1 Ca at 2.38 Å. O13 has 2 B at 1.45 and 1.46 Å (121° apart) and 2 Ca at 2.52 and 2.56 Å. O17 has 2 H at 0.97 Å (106° apart) and 2 Na at 2.40 and 2.45 Å (Na–O–Na 85°). The shortest Na–Na distance is 3.28 Å and Ca–Ca 3.94 Å.", "The strongest bonds, judged by their lengths, form layers, and the shortest contact between those is H–O at 1.72 Å. Between atoms other than H it is O–O at 2.69 Å.", "DFT ends in this structure both from the starting structure and from a learned potential's guess. Those two relaxations were in r²SCAN, from whose result PBE0 went on.", "Formation energy: −1.703 eV per atom, from bcc Na (space group Im-3m), fcc Ca (space group Fm-3m), H₂ molecules, α-rhombohedral B (space group R-3m) and O₂ molecules.", "Magnetism: no moments.", "r²SCAN had relaxed the crystal to 8.38 Å³ per atom.", "Band gap (PBE0): 7.72 eV, indirect, from the zone-boundary point k = (0, 0.5, −0.5) to Γ. The least direct gap is 7.74 eV, at Γ. On this structure r²SCAN's gap is 5.72 eV, and its least direct gap is 5.75 eV. Here k is in the reciprocal axes of the conventional cell."]}, "run_times": {"this_calculation": ["The learned potential PET-MAD, first guess at the structure, which DFT may not use (80 atoms): 41 s on 4 vCPUs (AMD EPYC).", "r²SCAN single point, 4 runs (80 atoms): from 10 s (6 k-points) to 24 s (64 k-points) on 16 vCPUs, summing to 72 s.", "r²SCAN relaxation, 3 runs (80 atoms): from 22 s (18 k-points, 8 steps) to 29 s (12 k-points, 9 steps) on 16 vCPUs, summing to 76 s.", "PBE0 relaxation (80 atoms, 6 k-points, 8 steps): 2.3 min on 16 vCPUs (Intel Xeon).", "r²SCAN single point with band energies, 2 runs (80 atoms, 18 k-points): 21 s (bands at 37 k-points) and 50 s (bands at 93 k-points) on 16 vCPUs.", "PBE0 single point with band energies (80 atoms, 8 k-points, bands at 1 k-point): 58 s on 32 vCPUs (Intel Xeon).", "Together these used 2.1 vCPU-hours."]}}